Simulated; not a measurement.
{"fragment": "C2H5", "formula": "C2H5", "face": "RuAl(100)", "about": "Part of a network of reactions for the thermal atomic layer deposition of RuAl on itself. The slab was cut from the crystal at rev-vdW-DF2's lattice (a = 2.993 Å), and is 8.8 Å thick, with its lowest 57% of atoms held and Al outermost. In rev-vdW-DF2 it had the lowest surface energy of 8 endings of 5 low-index faces that aren't polar, each in its smallest cell, at chemical potentials midway between those of the film's equilibria with its two neighbouring solids. In rev-vdW-DF2's tests of this slab with Cl, CO and an adatom, a finer k-mesh than the energies' moved an energy of adsorption by up to 0.02 eV (0.9%), a wider cell (where the site was the same) by 0.02 eV (0.9%), and more held layers by 0.02 eV (1.2%), where the percentages are of those energies' mean size.", "method": "Plane-wave PAW DFT. rev-vdW-DF2 made the structures and vibrations, from starts that learned potentials proposed, and r²SCAN+rVV10, optB88-vdW and RPBE are single points on those structures. optB88-vdW is close kin to rev-vdW-DF2, so their agreement shows little, and RPBE has no dispersion, so it binds large fragments too weakly. A star marks what is adsorbed. Each fragment is alone in its cell on a clean face, where a film that grows is crowded and rough. Energies are electronic, with no zero-point energy unless they say so. The slab is Al48Ru36, with its lowest 48 atoms held, in a cell of 1.07 nm² by 25 Å, with a dipole correction. Its k-mesh is 2×2 shifted for structures and 3×3 for energies, which are extrapolated from a Gaussian smearing of 0.2 eV. Each energy had a search for lower electronic states. rev-vdW-DF2's also tested for a magnet, and the other methods have spin only where it found one. Free molecules and solids were relaxed in rev-vdW-DF2 too, in cells and meshes of their own, and each method has one cutoff for them and the slab. Atoms count as bonded within 1.22 times the sum of their covalent radii plus 0.1 Å, and hollows of different stacking aren't told apart. Wavenumbers are with the slab held still, so by the reduced mass the stretch of a bond to one of its atoms is too low, by up to about half where that atom is much the lighter.", "search": "The learned potential PET-MAD relaxed 40 starts, which were made by docking it at random sites. It then tried 16 changes to the lowest. Another learned potential relaxed 96 more starts. DFT relaxed 4 of the proposed structures.", "known_errors": ["Against 9 binding energies of H, O and small molecules on Ru, Rh and Ir, derived from measurements, the mean absolute error was 0.33 eV (29% of the mean size) in rev-vdW-DF2, 0.49 (43%) in r²SCAN+rVV10, 0.33 (29%) in optB88-vdW and 0.29 (25%) in RPBE. In rev-vdW-DF2, all of them were too strong. RPBE's error is mostly that of NH₃ and two alkanes, which it binds too weakly or not at all. In rev-vdW-DF2, 7 differences between them of over 0.2 eV (0.61 on average) were 25% off, and 100% had the right sign. So rev-vdW-DF2 missed our pass mark (0.2 eV and 25%, with differences under 50% off and 85% right in sign). Trends between faces are barely tested. No measured case had a halogen, a precursor or a large ligand, or was on Mo or a compound.", "A random 75 early fragments were searched again, about three times as hard and from another seed. In rev-vdW-DF2 that found a state over 0.1 eV lower (3% of a mean formation energy) in 6 of them, by at most 0.8 eV. The larger ones among them had had about 50 to 65 starts on PET-MAD, where later ones have 112."], "formation_energy_eV": {"reaction": "2 CH4(g) → C2H5* + 1.5 H2(g)", "rev-vdW-DF2": 0.75, "r²SCAN+rVV10": 0.96, "optB88-vdW": 0.67, "RPBE": 1.27, "range": "0.60 eV, 66% of their mean size (0.29 eV without RPBE)", "signs": "agree"}, "in_rev-vdW-DF2": {"bonded": "C to 1 Al", "bonds_to_the_slab_Å": {"C1–Al(s)": [2.02]}, "own_bonds_Å": {"C1–H2": 1.11, "C1–H3": 1.11, "C1–C4": 1.53, "C4–H5": 1.1, "C4–H6": 1.11, "C4–H7": 1.1}, "bader_charge_e": -0.8, "bader_charges_e": {"C1": -0.62, "H2": -0.05, "H3": -0.04, "C4": 0.02, "H5": -0.01, "H6": -0.07, "H7": -0.04}, "work_function_eV": {"clean": 3.36, "with_it": 3.65}, "largest_move_of_a_slab_atom_Å": 0.31, "structure_Å": "C1 0.00 0.00 2.33; H2 -1.00 0.35 2.64; H3 0.09 -1.03 2.73; C4 1.07 0.89 2.96; H5 0.97 1.00 4.05; H6 1.04 1.92 2.55; H7 2.09 0.51 2.76; Al(s) 0.00 -0.08 0.31"}, "run_times": ["a search for a fragment's poses with the learned potential PET-MAD (91 atoms): 183 s on 16 vCPUs (AMD EPYC).", "relaxations with a learned potential, and not DFT (91 atoms): 11 s on one shared H100.", "rev-vdW-DF2 relaxation of a slab, 5 runs (84 to 91 atoms): 28 to 216 s each on 16 vCPUs (AMD EPYC).", "rev-vdW-DF2 single point on a slab, with a search for lower electronic states, 3 runs (84 to 91 atoms): 19 to 305 s each on 16 vCPUs (AMD EPYC).", "r²SCAN+rVV10 single point on a slab, with a search for lower electronic states, 2 runs (84 to 91 atoms): 89 to 168 s each on 16 vCPUs (AMD EPYC).", "optB88-vdW single point on a slab, with a search for lower electronic states, 2 runs (84 to 91 atoms): 42 to 60 s each on 16 vCPUs (AMD EPYC).", "RPBE single point on a slab, with a search for lower electronic states, 2 runs (84 to 91 atoms): 21 to 50 s each on 16 vCPUs (AMD EPYC).", "rev-vdW-DF2 force constants of an adsorbate by finite differences in the DFT code, 2 runs (91 atoms): 339 to 423 s each on 16 vCPUs (AMD EPYC)."]}